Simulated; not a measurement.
{"formula": "Mg2NiO3", "space_group": "Immm", "property": "surface energy and band edges", "of": {"face": "(1 0 1)", "termination": "MgO, with NiO at 0.94 Å beneath it as cut"}, "method": {"name": "r²SCAN+U (U = 2.4 eV on Ni) on a slab, with HSE06 for the band edges that are marked so", "program": "dft", "known_error": "Magnets with a gap are untested, and on ten faces of other crystals ionisation energies were on average 0.8 eV too low in r²SCAN and 0.4 eV off in HSE06, and up to 1.7 and 1.1 too low. No slab in those tests had a U."}, "notes": ["The slab was started in the crystal's magnetic order, and no other was tried at the face.", "The band edges are the crystal's own, and leave out the face's states in the gap.", "The moments are sizes, for each element's outermost atoms, however deep those lie. Each is within a sphere whose radius is about 0.4 of its atom's shortest bond, so a change in that bond at the face changes the value by that alone.", "The cut breaks 20.4 Mg–O (2.09 to 2.10 Å) and 10.2 Ni–O (2.11 Å) bonds per nm², for the two new faces together.", "With a U, the d or f electrons at a face may have several states, and no other was sought.", "The slab is bare and stoichiometric. A learned potential (PET-OMat) chose its cut and starting positions, from which r²SCAN+U relaxed it, with its middle held. A reconstruction may have been missed.", "The remaining notes are on the crystal's structure and ground state.", "In our tests on oxides of divalent Mn or Ni, the gap in r²SCAN with a U was mostly too narrow, by up to 1.8 eV.", "r²SCAN+U can choose the wrong magnetic order, or give one to a crystal that really has none."], "structure": {"cell": {"a": 2.971, "b": 4.194, "c": 8.877}, "sites": [["Mg", "4i", 0, 0, 0.3348], ["Ni", "2a", 0, 0, 0], ["O", "2d", 0.5, 0, 0.5], ["O", "4j", 0.5, 0, 0.1681]], "relaxed_in": "r²SCAN+U (U = 2.4 eV on Ni)", "starting_structure": "a calculated one from the Open Quantum Materials Database", "slab": {"atoms": 72, "thickness_A": 16.9, "surface_cell": {"a": 5.13, "b": 7.84, "gamma": 102.5}}}, "values": {"surface_energy_J_per_m2": 1.76, "ionisation_energy_eV": 4.98, "electron_affinity_eV": 0.97, "ionisation_energy_hse06_eV": 5.57, "electron_affinity_hse06_eV": 0.31, "gap_at_face_eV": 2.84, "filled_surface_states_above_valence_top_eV": 0.23, "empty_surface_states_below_conduction_bottom_eV": 0.94, "tensile_surface_stress_averaged_over_directions_N_per_m": 1.7, "outer_atoms_move_out_from_slab_middle_A": {"O": 0.01, "Mg": -0.08}, "moment_within_spheres_of_topmost_atoms_μB": {"Ni": 1.61}, "their_moment_within_spheres_in_the_crystal_μB": {"Ni": 1.68}}, "ground_state": {"method": "r²SCAN+U", "program": "dft", "energy_above_hull_meV_per_atom": 3, "magnetic_order": "antiferromagnetic"}, "run_times": {"this_property": ["The learned potential PET-OMat, first guess at the structure, which DFT may not use (12 atoms): 9 s on 4 vCPUs (AMD EPYC).", "The learned potential PET-OMat, screening and relaxations of candidate slabs, 3 runs (at most 96 atoms): from 25 s (1 face) to 2.1 min (14 faces) on 16 vCPUs, summing to 2.9 min.", "r²SCAN+U relaxation in a fixed cell, 6 runs (spin-polarised, cell with vacuum): from 21 s (48 atoms, 12 k-points, 4 steps) to 84 s (96 atoms, 6 k-points, 3 steps) on 16 vCPUs (AMD EPYC), summing to 4.0 min.", "r²SCAN+U single point, 9 runs (spin-polarised, cell with vacuum): from 14 s (48 atoms, 6 k-points) to 80 s (96 atoms, 12 k-points) on 16 vCPUs (AMD EPYC), summing to 4.9 min.", "r²SCAN+U single point, 3 runs (12 atoms, spin-polarised): from 17 s (144 k-points) to 26 s (168 k-points) on 4 vCPUs (AMD EPYC), summing to 66 s.", "r²SCAN+U single point with band energies, 3 runs (spin-polarised, cell with vacuum): from 1.9 min (96 atoms, 12 k-points, bands at 20 k-points) to 2.8 min (96 atoms, 14 k-points, bands at 27 k-points) on 16 vCPUs (AMD EPYC), summing to 6.6 min.", "r²SCAN+U single point with band energies, 2 runs (12 atoms, bands at 1 k-point, spin-polarised): 14 s (54 k-points) and 19 s (100 k-points) on 4 vCPUs (AMD EPYC).", "HSE06 single point with band energies (12 atoms, 54 k-points, bands at 5 k-points, spin-polarised): 19 s on 16 vCPUs (AMD EPYC).", "HSE06 single point, 3 runs (spin-polarised, cell with vacuum): from 28 min (60 atoms, 5 k-points) to 32 min (60 atoms, 4 k-points) on 16 vCPUs (AMD EPYC), summing to 90 min.", "Together these used 29 vCPU-hours.", "These runs were for 3 cuts of its faces together."]}}